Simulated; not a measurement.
{"material": "Cd(0001) on WB(110) (α-MoB structure)", "family": "metal films on borides", "design": {"metal": "Cd(0001)", "substrate": "WB(110)"}, "interface": "Cd(0001) on WB(110) (α-MoB structure)", "metal_structure": "hcp", "model": "A clean film on a clean face, at 0 K. It is strained to a common cell with at least six of its atoms to a layer, and never to a smaller one or a multiple of that, even where the two lattices match, so it usually meets the face at many different sites. The work of adhesion is the work to part them, or twice the metal's surface energy if that is less. The contact angle follows from it by the Young–Dupré equation.", "method": "r²SCAN+rVV10 with PAW at 450 eV, in the DFT code. The learned potential PET-MAD searched for the face's reconstruction and the film's placing, and DFT relaxed the lowest that it found, with the ceramic's lower half held and the film's outer layers rigid. There is no dipole correction. Each material's crystal and surface energy, and an insulator's band edges, were calculated once beforehand, and aren't among this design's timed runs.", "check_against_measurements": {"summary": "The work of adhesion was compared with published wetting, mostly read at second hand (Samsonov 1973, Passerone 2006 and 2007, and others). Nearly all is of liquid drops, whose works were divided by 0.78, the median ratio of the liquids' measured tensions to the calculated surface energies. On 18 pairs, changes were 1.21 J/m² off, against 1.36 for predicting none. All 18 were calculated to wet fully, though 13 were measured at over 90°, perhaps on oxidised faces. Each value is then twice the metal's surface energy, whatever the substrate. With one disputed pair, Cu on TiB₂, the method is no better than predicting no change. The height is unchecked. Those pairs are all on TiB₂, ZrB₂ and HfB₂, so the other borides are unchecked, as are films of Sb, Bi and compounds.", "properties": {"work of adhesion": {"bar": "missed, with an error in a change of 1.21 J/m² where at most 0.45 was allowed, and 55% of signs right where 80% were needed", "least_change_taken_as_resolved": "1.3 J/m²"}}}, "work_of_adhesion_J_per_m2": 0.92, "work_to_part_J_per_m2": 1.78, "work_to_part_before_sides_relax_J_per_m2": 2.15, "work_to_part_by_PET_MAD_J_per_m2": 1.33, "given_back_as_sides_relax_J_per_m2": {"film": 0.17, "ceramic": 0.2}, "contact_angle_degrees": 0, "metal_surface_energy_J_per_m2": 0.46, "ceramic_surface_energy_mean_of_both_faces_J_per_m2": 2.87, "first_layer_above_highest_ceramic_atom_angstrom": 2.09, "first_layer_to_nearest_ceramic_atom": {"Cd–W": {"least_angstrom": 2.87, "mean_angstrom": 2.97, "film_atoms": 14, "film_atoms_near_the_least": 14, "near_means_within_angstrom": 0.35}, "Cd–B": {"least_angstrom": 2.45, "mean_angstrom": 2.75, "film_atoms": 14, "film_atoms_near_the_least": 10, "near_means_within_angstrom": 0.35}}, "in_the_top_angstrom_of_a_cell_of_the_bare_face": "4 B and 2 W", "area_angstrom2": 111.8, "film_principal_strains": [0.0441, 0.0018], "angle_as_laid_between_film_shortest_in_plane_bond_and_face_shortest_repeat_degrees": 23.0, "k_mesh": [3, 3, 1], "crystals": ["WB is indexed in I41/amd, with a = 3.124 Å, c = 16.869 Å, as DFT relaxed it. It started from the Crystallography Open Database's entry 9008954, which PET-MAD relaxed first."], "structure_relaxed_by_PET_MAD": {"cell_angstrom": [[-6.481, -8.547, 0.0], [9.838, -4.273, 0.0], [0.0, 0.0, 29.047]], "elements": ["W", "W", "W", "W", "W", "W", "B", "B", "B", "B", "B", "B", "W", "W", "W", "W", "W", "W", "B", "B", "B", "B", "B", "B", "W", "W", "W", "W", "W", "W", "B", "B", "B", "B", "B", "B", "W", "W", "W", "W", "W", "W", "B", "B", "B", "B", "B", "B", "W", "W", "W", "W", "W", "W", "B", "B", "B", "B", "B", "B", "W", "W", "W", "W", "W", "W", "B", "B", "B", "B", "B", "B", "W", "W", "W", "W", "W", "W", "B", "B", "B", "B", "B", "B", "W", "W", "W", "W", "W", "W", "B", "B", "B", "B", "B", "B", "Cd", "Cd", "Cd", "Cd", "Cd", "Cd", "Cd", "Cd", "Cd", "Cd", "Cd", "Cd", "Cd", "Cd", "Cd", "Cd", "Cd", "Cd", "Cd", "Cd", "Cd", "Cd", "Cd", "Cd", "Cd", "Cd", "Cd", "Cd", "Cd", "Cd", "Cd", "Cd", "Cd", "Cd", "Cd", "Cd", "Cd", "Cd", "Cd", "Cd", "Cd", "Cd", "Cd", "Cd", "Cd", "Cd", "Cd", "Cd", "Cd", "Cd", "Cd", "Cd", "Cd", "Cd", "Cd", "Cd"], "positions_angstrom": [[3.903, -11.533, 5.686], [2.784, -7.26, 5.686], [1.665, -2.986, 5.686], [0.576, -5.558, 5.686], [-0.543, -1.284, 5.686], [1.695, -9.831, 5.686], [0.489, -7.843, 5.5], [-0.63, -3.57, 5.5], [8.089, -3.57, 5.5], [3.99, -9.248, 5.501], [2.871, -4.975, 5.501], [-4.729, -9.248, 5.501], [-3.293, -7.702, 6.635], [5.425, -7.702, 6.635], [4.306, -3.428, 6.635], [-2.068, -5.117, 6.636], [6.651, -5.117, 6.636], [-0.948, -9.39, 6.636], [-1.029, -7.15, 6.113], [-2.148, -2.877, 6.113], [6.571, -2.877, 6.113], [5.512, -9.94, 6.105], [4.392, -5.667, 6.105], [-3.207, -9.94, 6.105], [3.342, -9.415, 7.755], [2.223, -5.141, 7.755], [1.104, -0.868, 7.755], [1.133, -7.679, 7.755], [0.014, -3.406, 7.755], [2.252, -11.952, 7.755], [-0.125, -5.741, 7.761], [8.594, -5.741, 7.761], [0.994, -10.014, 7.761], [-5.237, -7.08, 7.761], [3.482, -7.08, 7.761], [2.363, -2.806, 7.761], [-3.826, -5.568, 8.805], [4.893, -5.568, 8.805], [-2.707, -9.842, 8.805], [-1.536, -7.252, 8.805], [7.183, -7.252, 8.805], [6.064, -2.978, 8.805], [-1.43, -4.941, 8.805], [7.288, -4.941, 8.805], [-0.311, -9.214, 8.805], [-3.932, -7.879, 8.805], [4.787, -7.879, 8.805], [3.668, -3.606, 8.805], [3.936, -11.532, 9.961], [2.821, -7.26, 9.962], [1.698, -2.988, 9.965], [0.541, -5.556, 9.964], [-0.583, -1.283, 9.963], [1.655, -9.832, 9.961], [0.436, -7.869, 9.975], [-0.688, -3.598, 9.976], [8.027, -3.598, 9.974], [4.051, -9.217, 9.963], [2.927, -4.945, 9.976], [-4.682, -9.222, 9.977], [-3.251, -7.687, 10.976], [5.477, -7.685, 10.986], [4.351, -3.412, 10.987], [-2.118, -5.135, 10.981], [6.601, -5.131, 10.987], [-0.999, -9.406, 10.982], [-0.861, -7.067, 11.007], [-1.982, -2.792, 11.024], [0.246, -11.342, 11.029], [5.345, -10.02, 11.018], [4.219, -5.752, 11.027], [3.095, -1.479, 11.018], [3.391, -9.39, 12.116], [2.257, -5.114, 12.148], [1.136, -0.851, 12.146], [1.092, -7.692, 12.145], [-0.022, -3.424, 12.144], [2.208, -11.964, 12.136], [-0.065, -5.704, 12.372], [8.624, -5.702, 12.334], [1.003, -9.988, 12.273], [-5.28, -7.099, 12.312], [3.459, -7.106, 12.308], [2.299, -2.835, 12.388], [-3.794, -5.561, 13.148], [4.94, -5.542, 13.134], [-2.684, -9.82, 13.123], [-1.57, -7.263, 13.102], [7.147, -7.282, 13.129], [6.022, -2.993, 13.16], [-1.454, -4.978, 13.161], [7.249, -4.971, 13.202], [-0.372, -9.229, 13.181], [-3.899, -7.857, 13.17], [4.83, -7.857, 13.208], [3.689, -3.562, 13.186], [3.814, -11.98, 14.8], [2.762, -14.776, 14.907], [1.342, -17.555, 15.55], [1.809, -9.696, 14.651], [0.939, -12.317, 15.598], [-0.486, -15.121, 15.734], [4.611, -9.305, 15.663], [-1.066, -9.864, 15.652], [-2.202, -12.643, 15.618], [-3.675, -15.287, 14.784], [6.724, -11.781, 15.59], [-4.227, -10.224, 15.574], [-5.364, -12.872, 14.925], [0.031, -7.068, 15.48], [3.648, -10.474, 18.178], [2.658, -13.203, 17.737], [1.406, -15.878, 18.082], [2.01, -8.058, 17.425], [0.711, -10.632, 18.129], [-0.434, -13.396, 18.17], [-1.672, -16.198, 18.203], [-1.125, -8.233, 18.142], [-2.406, -11.021, 18.145], [-3.571, -13.82, 18.032], [6.739, -10.111, 18.143], [5.565, -12.826, 18.118], [4.383, -15.617, 18.006], [-6.518, -14.032, 17.982], [3.9, -12.12, 20.761], [2.752, -14.867, 20.761], [1.603, -17.614, 20.761], [2.015, -9.678, 20.761], [0.867, -12.425, 20.761], [-0.282, -15.172, 20.761], [5.049, -9.373, 20.761], [-1.018, -9.983, 20.761], [-2.167, -12.73, 20.761], [-3.316, -15.477, 20.761], [6.934, -11.814, 20.761], [-4.052, -10.288, 20.761], [-5.201, -13.035, 20.761], [0.13, -7.236, 20.761], [3.655, -10.39, 23.547], [2.506, -13.137, 23.547], [1.357, -15.884, 23.547], [1.77, -7.948, 23.547], [0.621, -10.695, 23.547], [-0.528, -13.442, 23.547], [-1.677, -16.19, 23.547], [-1.264, -8.253, 23.547], [-2.413, -11.001, 23.547], [-3.562, -13.748, 23.547], [6.689, -10.085, 23.547], [5.54, -12.832, 23.547], [4.391, -15.579, 23.547], [-6.596, -14.053, 23.547]]}, "structure_relaxed_by_DFT": {"cell_angstrom": [[-6.481, -8.547, 0.0], [9.838, -4.273, 0.0], [0.0, 0.0, 29.047]], "elements": ["W", "W", "W", "W", "W", "W", "B", "B", "B", "B", "B", "B", "W", "W", "W", "W", "W", "W", "B", "B", "B", "B", "B", "B", "W", "W", "W", "W", "W", "W", "B", "B", "B", "B", "B", "B", "W", "W", "W", "W", "W", "W", "B", "B", "B", "B", "B", "B", "W", "W", "W", "W", "W", "W", "B", "B", "B", "B", "B", "B", "W", "W", "W", "W", "W", "W", "B", "B", "B", "B", "B", "B", "W", "W", "W", "W", "W", "W", "B", "B", "B", "B", "B", "B", "W", "W", "W", "W", "W", "W", "B", "B", "B", "B", "B", "B", "Cd", "Cd", "Cd", "Cd", "Cd", "Cd", "Cd", "Cd", "Cd", "Cd", "Cd", "Cd", "Cd", "Cd", "Cd", "Cd", "Cd", "Cd", "Cd", "Cd", "Cd", "Cd", "Cd", "Cd", "Cd", "Cd", "Cd", "Cd", "Cd", "Cd", "Cd", "Cd", "Cd", "Cd", "Cd", "Cd", "Cd", "Cd", "Cd", "Cd", "Cd", "Cd", "Cd", "Cd", "Cd", "Cd", "Cd", "Cd", "Cd", "Cd", "Cd", "Cd", "Cd", "Cd", "Cd", "Cd"], "positions_angstrom": [[3.903, -11.533, 5.686], [2.784, -7.26, 5.686], [1.665, -2.986, 5.686], [0.576, -5.558, 5.686], [-0.543, -1.284, 5.686], [1.695, -9.831, 5.686], [0.489, -7.843, 5.5], [-0.63, -3.57, 5.5], [8.089, -3.57, 5.5], [3.99, -9.248, 5.501], [2.871, -4.975, 5.501], [-4.729, -9.248, 5.501], [-3.293, -7.702, 6.635], [5.425, -7.702, 6.635], [4.306, -3.428, 6.635], [-2.068, -5.117, 6.636], [6.651, -5.117, 6.636], [-0.948, -9.39, 6.636], [-1.029, -7.15, 6.113], [-2.148, -2.877, 6.113], [6.571, -2.877, 6.113], [5.512, -9.94, 6.105], [4.392, -5.667, 6.105], [-3.207, -9.94, 6.105], [3.342, -9.415, 7.755], [2.223, -5.141, 7.755], [1.104, -0.868, 7.755], [1.133, -7.679, 7.755], [0.014, -3.406, 7.755], [2.252, -11.952, 7.755], [-0.125, -5.741, 7.761], [8.594, -5.741, 7.761], [0.994, -10.014, 7.761], [-5.237, -7.08, 7.761], [3.482, -7.08, 7.761], [2.363, -2.806, 7.761], [-3.826, -5.568, 8.805], [4.893, -5.568, 8.805], [-2.707, -9.842, 8.805], [-1.536, -7.252, 8.805], [7.183, -7.252, 8.805], [6.064, -2.978, 8.805], [-1.43, -4.941, 8.805], [7.288, -4.941, 8.805], [-0.311, -9.214, 8.805], [-3.932, -7.879, 8.805], [4.787, -7.879, 8.805], [3.668, -3.606, 8.805], [3.926, -11.537, 9.956], [2.815, -7.261, 9.958], [1.687, -2.989, 9.96], [0.555, -5.555, 9.957], [-0.574, -1.284, 9.959], [1.668, -9.827, 9.954], [0.445, -7.863, 9.961], [-0.681, -3.593, 9.967], [8.035, -3.592, 9.959], [4.041, -9.227, 9.955], [2.922, -4.952, 9.968], [-4.689, -9.23, 9.966], [-3.257, -7.691, 10.976], [5.469, -7.688, 10.982], [4.346, -3.415, 10.977], [-2.11, -5.132, 10.972], [6.609, -5.131, 10.981], [-0.99, -9.404, 10.977], [-0.865, -7.066, 10.99], [-1.987, -2.791, 11.01], [0.246, -11.338, 11.007], [5.352, -10.026, 10.999], [4.228, -5.755, 11.017], [3.105, -1.478, 10.995], [3.409, -9.376, 12.112], [2.269, -5.096, 12.142], [1.157, -0.836, 12.135], [1.082, -7.712, 12.125], [-0.03, -3.448, 12.136], [2.2, -11.99, 12.116], [-0.04, -5.718, 12.399], [8.658, -5.71, 12.359], [1.033, -9.997, 12.295], [-5.297, -7.098, 12.349], [3.443, -7.105, 12.33], [2.271, -2.835, 12.432], [-3.774, -5.561, 13.118], [4.949, -5.554, 13.135], [-2.671, -9.826, 13.096], [-1.574, -7.27, 13.084], [7.154, -7.27, 13.127], [6.021, -2.986, 13.137], [-1.455, -4.977, 13.154], [7.259, -4.964, 13.198], [-0.351, -9.231, 13.184], [-3.902, -7.856, 13.179], [4.836, -7.861, 13.215], [3.7, -3.574, 13.173], [3.757, -12.055, 14.84], [2.775, -14.826, 14.928], [1.353, -17.565, 15.53], [1.852, -9.698, 14.686], [0.902, -12.396, 15.548], [-0.517, -15.127, 15.714], [4.583, -9.274, 15.549], [-1.05, -9.847, 15.602], [-2.245, -12.574, 15.562], [-3.687, -15.276, 14.789], [6.662, -11.744, 15.555], [-4.245, -10.221, 15.505], [-5.365, -12.9, 14.948], [0.037, -7.086, 15.456], [3.66, -10.503, 18.084], [2.596, -13.236, 17.767], [1.415, -15.914, 18.1], [1.99, -8.044, 17.468], [0.716, -10.656, 18.097], [-0.468, -13.424, 18.141], [-1.657, -16.258, 18.147], [-1.122, -8.229, 18.12], [-2.364, -10.997, 18.123], [-3.519, -13.814, 18.023], [6.741, -10.125, 18.136], [5.562, -12.849, 18.057], [4.423, -15.618, 17.952], [-6.494, -14.035, 17.937], [3.903, -12.118, 20.716], [2.754, -14.865, 20.716], [1.605, -17.612, 20.716], [2.018, -9.676, 20.716], [0.869, -12.423, 20.716], [-0.28, -15.17, 20.716], [5.052, -9.37, 20.716], [-1.016, -9.981, 20.716], [-2.165, -12.728, 20.716], [-3.314, -15.475, 20.716], [6.937, -11.812, 20.716], [-4.05, -10.286, 20.716], [-5.199, -13.033, 20.716], [0.133, -7.234, 20.716], [3.658, -10.388, 23.501], [2.509, -13.135, 23.501], [1.36, -15.882, 23.501], [1.773, -7.946, 23.501], [0.624, -10.693, 23.501], [-0.525, -13.44, 23.501], [-1.674, -16.187, 23.501], [-1.261, -8.251, 23.501], [-2.41, -10.998, 23.501], [-3.559, -13.746, 23.501], [6.692, -10.083, 23.501], [5.543, -12.83, 23.501], [4.394, -15.577, 23.501], [-6.593, -14.051, 23.501]]}, "work_of_adhesion_is_capped": "The calculated work to part is larger than the metal's own work of cohesion, so the work of adhesion is the latter. The work to part is the interface's, and a margin of under about 0.1 J/m² doesn't settle which would break first.", "run_times": ["search of a film's placings with PET-MAD (152 atoms): 148 s on 16 vCPUs (AMD EPYC).", "r²SCAN+rVV10 relaxation of a slab, 5 runs (56 to 152 atoms): 92 to 1,138 s each on 16 vCPUs (AMD EPYC, Intel Xeon)."]}